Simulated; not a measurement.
{"step": "SiI2* → SiI* + I*", "face": "CsCl-type RuSi(110)", "about": "Part of a network of reactions for the thermal atomic layer deposition of RuSi on itself. The slab was cut from the crystal at rev-vdW-DF2's lattice (a = 2.931 Å), and is 6.3 Å thick, with its lowest 50% of atoms held and Ru and Si outermost. In rev-vdW-DF2 it had the lowest surface energy of 8 endings of 5 low-index faces that aren't polar, each in its smallest cell, at chemical potentials midway between those of the film's equilibria with its two neighbouring solids. In rev-vdW-DF2's tests of this slab with Cl, CO and an adatom, a finer k-mesh than the energies' moved an energy of adsorption by up to 0.03 eV (1.5%), a wider cell (where the site was the same) by 0.02 eV (1.1%), and more held layers by 0.04 eV (2.2%), where the percentages are of those energies' mean size. The film is taken to be this form of the crystal, though it may grow in another, or be amorphous.", "method": "Plane-wave PAW DFT in our DFT code. rev-vdW-DF2 made the structures and vibrations, from starts that learned potentials proposed, and r²SCAN+rVV10, optB88-vdW and RPBE are single points on those structures. optB88-vdW is close kin to rev-vdW-DF2, so their agreement shows little, and RPBE has no dispersion, so it binds large fragments too weakly. A star marks what is adsorbed. Each fragment is alone in its cell on a clean face, where a film that grows is crowded and rough. Energies are electronic, with no zero-point energy unless they say so. The slab is Ru32Si32, with its lowest 32 atoms held, in a cell of 0.97 nm² by 22.5 Å, with a dipole correction. Its k-mesh is 2×2 shifted for structures and 3×3 for energies, which are extrapolated from a Gaussian smearing of 0.2 eV. Each energy had a search for lower electronic states. rev-vdW-DF2's also tested for a magnet, and the other methods have spin only where it found one. Wavenumbers are with the slab held still, so by the reduced mass the stretch of a bond to one of its atoms is too low, by up to about half where that atom is much the lighter. Reactants and products are each at their lowest found, and apart, from runs that aren't among those timed here. Free molecules and solids were relaxed in rev-vdW-DF2 too, in cells and meshes of their own, and each method has one cutoff for them and the slab. Atoms count as bonded within 1.22 times the sum of their covalent radii plus 0.1 Å, and hollows of different stacking aren't told apart.", "search": "The learned potential PET-MAD began 18 scans and 40 guesses with the bonds half made, and refined the lowest, which it also tried at 24 other places. Another learned potential climbed from 32 copies of the lowest tops. DFT tried 4 of the lowest paths, and a lower one may exist. Moves between sites and conformers are taken to be faster than the step. One calculator jumped between all these structures, which is the likely cause of any warning on its trajectory's energy.", "known_errors": ["Against 15 barriers of small molecules on Ru, Rh, Ir and NiAl, derived from measurements (three are those of functionals that match molecular beams, one of them RPBE), the mean absolute error was 0.41 eV (46% of the mean size) in rev-vdW-DF2, 0.50 (55%) in r²SCAN+rVV10, 0.35 (39%) in optB88-vdW and 0.16 (18%) in RPBE. On average rev-vdW-DF2 put the 7 from the gas 0.56 eV (77%) too low, the 5 splittings on the surface 0.29 eV (31%) too low and the 3 recombinations 0.28 eV (22%) too high. In rev-vdW-DF2, 29 differences between them of over 0.2 eV (0.87 on average) were 58% off, and 86% had the right sign. So rev-vdW-DF2 missed our pass mark (0.2 eV and 25%, with differences under 50% off and 85% right in sign). RPBE met it. Trends between faces are barely tested. No measured case had a halogen, a precursor or a large ligand, or was on Mo or a silicide.", "A random 162 steps were searched again on PET-MAD alone, about three times as hard and from another seed. In rev-vdW-DF2 its top was over 0.1 eV lower (about 14% of a typical barrier) in 24, and that much higher in 11. Only 10 of the lower ones were converged saddles that lead to the products, and those were at most 0.5 eV lower.", "As a test of the program alone, VASP made r²SCAN+rVV10 single points on the same structures for 1099 steps of smaller fragments without spin. Its barriers differed from our DFT code's by a mean 0.004 eV (0.6% of their mean size), and by at most 0.03."], "outcome": "The top is a saddle that was converged on DFT's forces, with a negative curvature along its mode. DFT relaxations from its two sides gave the structures before and after it. Those could stop at 0.05 eV/Å, so either may be a shelf and no true minimum.", "top_above_the_reactants_eV": {"rev-vdW-DF2": 0.06, "r²SCAN+rVV10": -0.09, "optB88-vdW": 0.06, "RPBE": -0.29, "range": "0.35 eV, 280% of their mean size (0.15 eV without RPBE)"}, "top_above_the_free_molecule_eV": {"rev-vdW-DF2": -2.67, "r²SCAN+rVV10": -3.01, "optB88-vdW": -2.59, "RPBE": -1.74, "range": "1.27 eV, 51% of their mean size (0.42 eV without RPBE)", "signs": "agree"}, "reaction_energy_eV": {"rev-vdW-DF2": -0.39, "r²SCAN+rVV10": -0.58, "optB88-vdW": -0.31, "RPBE": -0.69, "range": "0.38 eV, 77% of their mean size (0.27 eV without RPBE)", "signs": "agree"}, "rates": {"about": "By transition-state theory, at kT/h over the highest in free energy of the top and the two sides, with no tunnelling, diffusion or count of equivalent paths. Where two fragments meet, a constant is per site, and is to be multiplied by both coverages. The adsorbate's atoms vibrate harmonically on a rigid slab, with imaginary modes and those under 50 cm⁻¹ raised to that, which understates the entropy of what is loosely bound.", "°C": [200, 300, 400], "forward": {"rev-vdW-DF2_zero_point_change_to_the_top_eV": 0.01, "rev-vdW-DF2_prefactor_over_the_top_at_300_°C_per_s": "9.1e+11", "log10_rate_constant_per_s": {"rev-vdW-DF2": [11.2, 11.4, 11.4], "r²SCAN+rVV10": [12.8, 12.7, 12.6], "optB88-vdW": [11.2, 11.4, 11.4], "RPBE": [13.0, 13.1, 13.1], "range": [1.8, 1.7, 1.7], "range_without_RPBE": [1.6, 1.3, 1.2]}}, "backward": {"rev-vdW-DF2_zero_point_change_to_the_top_eV": -0.01, "rev-vdW-DF2_prefactor_over_the_top_at_300_°C_per_s": "1.6e+12", "log10_rate_constant_per_s": {"rev-vdW-DF2": [7.5, 8.3, 8.9], "r²SCAN+rVV10": [7.1, 8.0, 8.6], "optB88-vdW": [8.3, 9.0, 9.5], "RPBE": [6.0, 7.4, 8.3], "range": [2.3, 1.6, 1.2], "range_without_RPBE": [1.2, 1.0, 0.9]}}, "from_the_gas": {"about": "Of an ideal gas that is trapped at every collision, and then either leaves or takes this step, on 15 sites a nm².", "collisions_per_site_and_s_at_10_Pa": [4800.0, 4400.0, 4000.0], "log10_chance_per_collision": {"rev-vdW-DF2": [0.0, 0.0, 0.0], "r²SCAN+rVV10": [0.0, 0.0, 0.0], "optB88-vdW": [0.0, 0.0, 0.0], "RPBE": [0.0, 0.0, 0.0], "range": [0.0, 0.0, 0.0], "range_without_RPBE": [0.0, 0.0, 0.0]}}}, "in_rev-vdW-DF2": {"apart": {"SiI2*": "I to 1 Ru (×2); Si to 1 Ru", "I*": "I to 2 Ru", "SiI*": "Si to 2 Ru and 2 Si"}, "along_the_path": {"before": {"eV_against_the_top_on_the_structures_mesh": -0.04, "parting_Si2–I3_Å": 2.52, "bonded": "Si to 2 Ru and 2 Si"}, "top": {"eV_against_the_top_on_the_structures_mesh": 0.0, "parting_Si2–I3_Å": 2.65, "bonded": "Si to 2 Ru and 1 Si"}, "after": {"eV_against_the_top_on_the_structures_mesh": -0.45, "parting_Si2–I3_Å": 3.89, "bonded": "Si to 2 Ru and 2 Si; I to 2 Ru and 1 Si"}}, "at_the_top": {"bonds_to_the_slab_Å": {"Si2–Ru(s)": [2.41, 2.41], "Si2–Si(s)": [2.74]}, "own_bonds_Å": {"I1–Si2": 2.49, "Si2–I3": 2.65}, "bader_charge_e": 0.1, "bader_charges_e": {"I1": -0.42, "Si2": 0.87, "I3": -0.35}, "work_function_eV": {"clean": 5.14, "with_it": 5.26}, "d_band_centre_of_the_bonded_atoms_when_clean_eV": -1.33, "largest_move_of_a_slab_atom_Å": 0.17, "wavenumbers_cm-1": "17i 20 26 55 73 106 201 256 404", "structure_Å": "I1 0.00 0.00 3.84; Si2 1.20 -0.85 1.84; I3 3.16 -2.23 2.99; Si(s) 2.74 -1.93 -0.16; Ru(s) 0.17 -1.89 -0.07; Ru(s) 1.84 0.47 -0.07"}}, "notes": ["No barrier was sought between the gas and its adsorbed state.", "In r²SCAN+rVV10, RPBE the top lies below the reactants or the products, so the barrier is only the rise to the higher of those."], "run_times": ["a search for a fragment's poses with the learned potential PET-MAD (67 atoms): 316 s on 16 vCPUs (AMD EPYC).", "a search for a step's saddles with the learned potential PET-MAD (67 atoms): 534 s on 16 vCPUs (AMD EPYC).", "rev-vdW-DF2 search for a saddle and its ends in our DFT code, with the learned potential PET-MAD choosing the steps, 2 runs (67 atoms): 357 to 387 s each on 16 vCPUs (AMD EPYC).", "rev-vdW-DF2 relaxation of a slab in our DFT code (64 atoms): 22 s on 16 vCPUs (AMD EPYC).", "rev-vdW-DF2 single point on a slab in our DFT code, with a search for lower electronic states, 3 runs (64 to 67 atoms): 13 to 408 s each on 16 vCPUs (AMD EPYC, Intel Xeon).", "r²SCAN+rVV10 single point on a slab in our DFT code, with a search for lower electronic states, 2 runs (64 to 67 atoms): 57 to 67 s each on 16 vCPUs (AMD EPYC).", "optB88-vdW single point on a slab in our DFT code, with a search for lower electronic states, 2 runs (64 to 67 atoms): 25 to 33 s each on 16 vCPUs (AMD EPYC).", "RPBE single point on a slab in our DFT code, with a search for lower electronic states, 2 runs (64 to 67 atoms): 15 to 32 s each on 16 vCPUs (AMD EPYC, Intel Xeon).", "searches for saddles and their ends with a learned potential, and not DFT (67 atoms): 17 s on one shared H100.", "rev-vdW-DF2 force constants of an adsorbate by finite differences in our DFT code (67 atoms): 126 s on 16 vCPUs (AMD EPYC)."]}